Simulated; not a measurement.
{"formula": "Fe2MnGa", "space_group": "I4/mmm", "property": "the formation energy and the cohesive energy", "method": {"name": "the RPA on formation and cohesion, starting from the crystal as relaxed in r²SCAN", "program": "VASP 6.6.1", "as_run": ["VASP calculated the energy by the RPA, with exact exchange, on r²SCAN's orbitals, for the structure that r²SCAN relaxed, and moved no atom."], "by_quantity": ["formation energy: RPA; from α-Mn", "cohesive energy: RPA"], "in_general": "Exact exchange plus correlation in the random-phase approximation (RPA), on r²SCAN's orbitals, for the relaxed crystal, its elements and most free atoms, without vibrations. It takes metals and magnets. In our tests it missed 41 measured formation enthalpies by 0.05 eV per atom on average, and r²SCAN by 0.07. Twelve light insulators' cohesive energies were 0.1 to 0.4 eV per atom below the measurements in Goldzak et al. (2022). VASP gives the exchange and correlation energies. In a second check, our DFT code repeats them for the crystal and most elements, but no free atom. Our own scripts combine and extrapolate runs with several cutoffs, k-meshes, boxes and frozen cores.", "caveats": ["In our two tests on magnetic alloys the RPA was no surer than r²SCAN: both came within 0.02 eV per atom of CoPt's measured formation enthalpy, and bound FePt about 0.1 too strongly.", "The error is judged from the changes with the k-mesh and from tests against a second program. The cohesive energy's error also has an allowance for the free atoms, which is largest, and partly a guess, for an open d shell. Both errors leave out the RPA's own error.", "The RPA's orbitals, r²SCAN's and not PBEsol's, were chosen here partly because they matched measured energies and volumes slightly better, in tests that may have included this crystal."]}, "notes": ["VASP calculated the energy by the RPA, with exact exchange, on r²SCAN's orbitals, for the structure that r²SCAN relaxed, and moved no atom.", "In our two tests on magnetic alloys the RPA was no surer than r²SCAN: both came within 0.02 eV per atom of CoPt's measured formation enthalpy, and bound FePt about 0.1 too strongly.", "The energy of Fe₂MnGa is raised by an estimated 0.01 eV per atom, in step with its pure elements' when their magnetism is taken from PBEsol's orbitals, which give truer moments.", "Each code has its own such shift, which cancels in a formation energy as far as the atoms keep their elements' moments.", "The exact exchange has a correction for the frozen outer core of Ga, from separate runs with and without those shells in the valence.", "The error is judged from the changes with the k-mesh and from tests against a second program. The cohesive energy's error also has an allowance for the free atoms, which is largest, and partly a guess, for an open d shell. Both errors leave out the RPA's own error. The calculations went as far as 64 k-points for Fe₂MnGa, with reduced cutoffs on the finest mesh."], "values": {"formation_energy_by_the_RPA_in_eV_per_atom": "-0.1 (from α-Mn)", "cohesive_energy_by_the_RPA_in_eV_per_atom": 3.51}, "structure": {"cell": {"a": 3.628, "c": 7.753}, "sites": [["Fe", "4d", 0, 0.5, 0.25], ["Mn", "2a", 0, 0, 0], ["Ga", "2b", 0, 0, 0.5]], "relaxed_in": "r²SCAN", "starting_structure": "a calculated one from the Materials Project"}, "notes_on_the_results": {"notes": ["Formation energy by the RPA: −0.10 ± 0.06 eV per atom, from ferromagnetic bcc Fe (space group Im-3m), α-Mn (space group I-43m) and α-Ga (space group Cmce), whose energies were found beforehand. r²SCAN makes the moments of metallic Fe too large, so the magnetic part of its energy is the RPA's on PBEsol's orbitals, which in VASP raises the metal's energy by 0.03 eV for each Fe atom. That form of Mn is over our size limit for this set-up of the RPA, so its energy is taken as that of antiferromagnetic γ-Mn (space group I4/mmm), less the 64 meV per atom by which PBE puts that above it. r²SCAN makes the moments of metallic Mn too large, so the magnetic part of its energy is the RPA's on PBEsol's orbitals, which in VASP lowers the metal's energy by 0.03 eV for each Mn atom. Solid Fe and Ga are as r²SCAN+rVV10 relaxed them, and Mn as PBE did.", "r²SCAN itself gives a formation energy of −0.054 eV per atom, from antiferromagnetic δ-Mn (space group Im-3m, lower in r²SCAN than its usual form). From the RPA's forms of the elements it would give about −0.08.", "Cohesive energy by the RPA: 3.51 ± 0.31 eV per atom, from free atoms, without zero-point motion. For comparison, it gives 4.2 ± 0.6 for ferromagnetic bcc Fe, 2.46 for α-Mn and 2.72 for α-Ga, in eV per atom.", "r²SCAN itself gives a cohesive energy of 3.90 eV per atom. On the same structure as the RPA, exact exchange alone gives −2.9 eV per atom, so that without correlation the crystal wouldn't be bound.", "Fe₂MnGa was run with spin, in the magnetic order that it was relaxed in, and r²SCAN's orbitals give it up to 3.4 μB on an atom."], "on_the_method": {"uncertainty_of_the_calculation": {"formation energy": "0.06 eV per atom", "cohesive energy": "0.31 eV per atom"}}}, "run_times": {"this_calculation": ["Choice of k-meshes: 1 s on 4 vCPUs (Intel Xeon).", "VASP, r²SCAN ground state, 2 runs (8 atoms, spin-polarised): 45 s (18 k-points) and 98 min (3,888 k-points) on 16 vCPUs (AMD EPYC).", "VASP, RPA@r²SCAN total energy with its ground state (8 atoms, 18 k-points, 540 eV cutoff, all bands, 360 eV response cutoff, spin-polarised): 3.5 h on 32 vCPUs (AMD EPYC).", "VASP, EXX@r²SCAN energy with its ground state, 2 runs (8 atoms, 32 k-points, spin-polarised): 6.0 to 7.3 min each on 16 vCPUs (AMD EPYC).", "VASP, RPA@r²SCAN total energy at reduced cutoffs with its ground state, 3 runs (8 atoms, 400 eV cutoff, bands to 220 eV, 150 eV response cutoff, spin-polarised): from 7.4 min (18 k-points) to 60 min (4×4×4 k-mesh) on 32 vCPUs, summing to 95 min.", "Together these used 194 vCPU-hours."]}}